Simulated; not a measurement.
{"material": "amorphous Er₀.₇Al₀.₃O₀.₉₁N₀.₃₉ on monolayer WSe₂", "family": "amorphous insulators on monolayer channels", "design": {"channel": "WSe2", "host": "Er", "guest": "Al", "share": 0.3, "nitrogen": 0.3}, "what": "one cell of amorphous Er₀.₇Al₀.₃O₀.₉₁N₀.₃₉", "formula": "Al14Er32N18O42", "method": "Quenched from the melt with the learned potential PET-MAD, which also gave the vibrations, and relaxed with its cell in r²SCAN (our DFT code). The gap with vibrations is from one snapshot, so its difference from the gap at rest is noisy. A gap is at Γ. It passes over one filled level for every 20 anions, and up to as many empty ones that are spread over fewer than ten atoms. The optical permittivity is from r²SCAN in VASP.", "check_against_measurements": {"summary": "This method failed its check, against 20 barriers for holes by photoemission on MoS₂ and WS₂ of one or more layers. A change of insulator was 1.31 eV off (root mean square), where 0.5 was allowed and predicting no change gives 1.28. The values were 1.0 eV off, and the worst, one each of TiO₂ and ZnO, 2.5 eV. Three changes of channel on silica were 0.95 eV off, against 0.57. Six conduction edges by internal photoemission were from 0.4 eV too low to 1.4 eV too high. These figures are from before hydrogen was tethered to the anions in the melt. The channel's gap, which the barrier for electrons subtracts, is unchecked, as are the density, the permittivity and the bonds.", "properties": {}}, "known_limit": "Where our DFT code holds a lanthanide's 4f shell in the core, it uses pslibrary's PAW files with an added f projector. That projector was set by agreement with VASP, so a repeat in VASP isn't wholly independent.", "caveats": ["The learned potential treated Er as Y. DFT has Er with its 4f shell in the core, so the edges leave out any 4f levels.", "By our own rule, a cell is partly crystallised if its cations' strongest Bragg peak is over half a perfect crystal's. Glassy ones have 0.15 to 0.4 of it, and some lie between.", "The hybrid's gaps of these glasses can miss those of real films by about 2 eV either way. Silica's is 9.9 eV against a measured 8.9 (Afanas'ev and Stesmans, 2000)."], "quench_ps": 13.8, "partly_crystallised": false, "density_g_cm3": 7.435, "optical_permittivity_zz": 4.122, "gap_ev": {"r2scan": 2.863, "hse06": 3.672, "dielectric_dependent_pbe0": 4.337, "dielectric_dependent_pbe0_with_vibrations": 4.238}, "cations": {"Al": {"anions_around": 3.929, "median_bond_angstrom": 1.806}, "Er": {"anions_around": 5.969, "median_bond_angstrom": 2.293}}, "largest_force_left_ev_angstrom": 0.04, "structure_from_learned_potential": {"lattice_angstrom": [[11.567, 0.0, 0.0], [0.0, 11.567, 0.0], [0.0, 0.0, 11.567]], "sites_fractional": [["O", 0.5619, 0.5678, 0.7288], ["Er", 0.943, 0.3968, 0.5467], ["Er", 0.7414, 0.9602, 0.2818], ["O", 0.1552, 0.0228, 0.5818], ["Al", 0.7777, 0.2661, 0.7897], ["Al", 0.3922, 0.814, 0.8066], ["Al", 0.6031, 0.7069, 0.6886], ["Er", 0.7507, 0.087, 0.999], ["Er", 0.9681, 0.3996, 0.8895], ["Er", 0.9313, 0.8241, 0.8737], ["O", 0.0061, 0.958, 0.7602], ["O", 0.8202, 0.7448, 0.2208], ["O", 0.4056, 0.096, 0.2135], ["Er", 0.6763, 0.9607, 0.7669], ["O", 0.4118, 0.9848, 0.4649], ["O", 0.3636, 0.2312, 0.9375], ["O", 0.2391, 0.0464, 0.0285], ["Er", 0.7536, 0.1372, 0.5467], ["O", 0.7618, 0.9319, 0.5912], ["O", 0.8088, 0.5616, 0.5763], ["O", 0.4664, 0.4305, 0.8865], ["N", 0.775, 0.2979, 0.9434], ["O", 0.8422, 0.5318, 0.8258], ["Er", 0.2362, 0.3354, 0.7696], ["Er", 0.005, 0.1479, 0.7147], ["N", 0.6396, 0.0313, 0.1432], ["O", 0.5211, 0.8331, 0.7188], ["O", 0.6552, 0.3356, 0.7288], ["N", 0.1253, 0.1888, 0.863], ["N", 0.2058, 0.2609, 0.131], ["N", 0.1342, 0.491, 0.8568], ["O", 0.1279, 0.7635, 0.5386], ["Er", 0.8847, 0.5963, 0.1051], ["Er", 0.4401, 0.1684, 0.5199], ["Er", 0.3607, 0.3997, 0.0585], ["Er", 0.2678, 0.8809, 0.5404], ["O", 0.1206, 0.2946, 0.6169], ["N", 0.9483, 0.415, 0.0898], ["O", 0.3728, 0.9512, 0.8655], ["Er", 0.245, 0.6442, 0.2536], ["O", 0.3741, 0.2418, 0.6758], ["Er", 0.1865, 0.9854, 0.8476], ["Er", 0.0676, 0.0569, 0.131], ["O", 0.9003, 0.1509, 0.1128], ["N", 0.4637, 0.6453, 0.1776], ["O", 0.9085, 0.3168, 0.7241], ["O", 0.0719, 0.5454, 0.5499], ["Er", 0.5081, 0.2316, 0.8011], ["Al", 0.2235, 0.1934, 0.9898], ["O", 0.1629, 0.0806, 0.2916], ["Er", 0.0921, 0.3983, 0.2127], ["Er", 0.6277, 0.7536, 0.1263], ["Al", 0.0406, 0.6682, 0.4592], ["N", 0.0536, 0.6316, 0.3001], ["O", 0.7995, 0.1194, 0.7549], ["Er", 0.667, 0.486, 0.891], ["Er", 0.1606, 0.6396, 0.7104], ["O", 0.4663, 0.8567, 0.0788], ["Al", 0.2792, 0.1798, 0.2506], ["N", 0.3911, 0.6791, 0.8929], ["N", 0.0257, 0.6848, 0.0028], ["Er", 0.4334, 0.9151, 0.2748], ["Er", 0.9681, 0.9019, 0.5787], ["O", 0.52, 0.3317, 0.4514], ["N", 0.6976, 0.5818, 0.0567], ["N", 0.2975, 0.26, 0.3936], ["Er", 0.6446, 0.4367, 0.5536], ["Al", 0.8444, 0.6315, 0.7106], ["O", 0.586, 0.0857, 0.8944], ["O", 0.3356, 0.7801, 0.3756], ["Al", 0.9634, 0.7672, 0.2831], ["O", 0.5947, 0.7143, 0.5374], ["O", 0.6424, 0.542, 0.3747], ["Er", 0.6208, 0.4715, 0.1998], ["Al", 0.1384, 0.5705, 0.9903], ["Er", 0.4827, 0.6565, 0.3775], ["Al", 0.8397, 0.2992, 0.0947], ["Al", 0.387, 0.7223, 0.0501], ["Al", 0.408, 0.3694, 0.3481], ["N", 0.9212, 0.7803, 0.4347], ["O", 0.2471, 0.7721, 0.1066], ["N", 0.4702, 0.3526, 0.2052], ["Er", 0.5842, 0.9189, 0.5135], ["Al", 0.4164, 0.5481, 0.7932], ["O", 0.0503, 0.3451, 0.3968], ["N", 0.648, 0.0748, 0.398], ["Er", 0.1169, 0.1661, 0.4543], ["N", 0.6059, 0.823, 0.3273], ["N", 0.3079, 0.5099, 0.6751], ["O", 0.7234, 0.3109, 0.1927], ["O", 0.7769, 0.3217, 0.5061], ["Al", 0.1009, 0.8036, 0.0753], ["Er", 0.2258, 0.4297, 0.5122], ["O", 0.0325, 0.8729, 0.1982], ["O", 0.2638, 0.8133, 0.7213], ["O", 0.9694, 0.7179, 0.7154], ["Er", 0.5865, 0.1887, 0.2502], ["O", 0.5769, 0.0899, 0.6412], ["O", 0.9427, 0.1006, 0.5284], ["Er", 0.7522, 0.6925, 0.4243], ["Er", 0.4451, 0.0364, 0.0173], ["O", 0.7381, 0.7368, 0.7496], ["O", 0.3426, 0.5103, 0.3786], ["O", 0.0655, 0.9168, 0.9796], ["O", 0.7783, 0.9169, 0.9248], ["N", 0.2171, 0.5174, 0.113]]}, "structure_after_r2scan": {"lattice_angstrom": [[11.451, 0.329, -0.089], [0.329, 11.346, 0.073], [-0.089, 0.073, 11.449]], "sites_fractional": [["O", 0.5583, 0.5659, 0.7285], ["Er", 0.946, 0.4027, 0.5504], ["Er", 0.7478, 0.9433, 0.2769], ["O", 0.1876, 0.054, 0.5937], ["Al", 0.7815, 0.2631, 0.7862], ["Al", 0.393, 0.8159, 0.8076], ["Al", 0.6004, 0.7054, 0.6894], ["Er", 0.7524, 0.0888, 0.9997], ["Er", 0.9795, 0.3756, 0.8964], ["Er", 0.9424, 0.8389, 0.8677], ["O", 0.0229, 0.9573, 0.7488], ["O", 0.8193, 0.727, 0.1999], ["O", 0.4095, 0.0953, 0.2138], ["Er", 0.6707, 0.9606, 0.7671], ["O", 0.4147, 0.982, 0.4622], ["O", 0.3528, 0.235, 0.9291], ["O", 0.2421, 0.0492, 0.0317], ["Er", 0.7567, 0.1332, 0.5447], ["O", 0.7638, 0.9262, 0.601], ["O", 0.8082, 0.5583, 0.5896], ["O", 0.4695, 0.4243, 0.8889], ["N", 0.776, 0.2959, 0.9412], ["O", 0.8466, 0.5372, 0.853], ["Er", 0.2311, 0.3342, 0.7705], ["Er", 0.0117, 0.1457, 0.703], ["N", 0.6446, 0.0284, 0.1394], ["O", 0.5145, 0.8367, 0.7124], ["O", 0.6528, 0.3342, 0.7265], ["N", 0.1144, 0.1985, 0.8646], ["N", 0.2027, 0.2697, 0.1317], ["N", 0.1276, 0.4872, 0.8555], ["O", 0.1225, 0.7776, 0.5391], ["Er", 0.8653, 0.5966, 0.0523], ["Er", 0.4314, 0.1652, 0.5233], ["Er", 0.3548, 0.3944, 0.0573], ["Er", 0.268, 0.888, 0.5467], ["O", 0.1176, 0.3011, 0.6138], ["N", 0.9425, 0.4199, 0.0907], ["O", 0.3777, 0.9565, 0.8658], ["Er", 0.2528, 0.6436, 0.2553], ["O", 0.3728, 0.2553, 0.6708], ["Er", 0.1912, 0.99, 0.8497], ["Er", 0.0716, 0.0532, 0.1354], ["O", 0.9058, 0.1489, 0.1117], ["N", 0.4625, 0.6486, 0.1888], ["O", 0.91, 0.319, 0.7258], ["O", 0.0752, 0.5512, 0.5546], ["Er", 0.5066, 0.2393, 0.7988], ["Al", 0.217, 0.1979, 0.9921], ["O", 0.1729, 0.077, 0.2948], ["Er", 0.0867, 0.4161, 0.2186], ["Er", 0.6209, 0.7488, 0.133], ["Al", 0.0467, 0.6745, 0.457], ["N", 0.0674, 0.6237, 0.3047], ["O", 0.8056, 0.116, 0.7458], ["Er", 0.6632, 0.4763, 0.8901], ["Er", 0.1567, 0.6453, 0.7123], ["O", 0.4638, 0.8583, 0.0807], ["Al", 0.2797, 0.1827, 0.2509], ["N", 0.3912, 0.6797, 0.8971], ["N", 0.0263, 0.6948, 0.9937], ["Er", 0.4201, 0.9106, 0.2761], ["Er", 0.9523, 0.8925, 0.5769], ["O", 0.5231, 0.3199, 0.4548], ["N", 0.6771, 0.5737, 0.0514], ["N", 0.2949, 0.2654, 0.3932], ["Er", 0.6441, 0.4295, 0.553], ["Al", 0.8429, 0.6303, 0.7257], ["O", 0.5866, 0.091, 0.8944], ["O", 0.3313, 0.7812, 0.3831], ["Al", 0.9586, 0.7496, 0.2692], ["O", 0.6001, 0.7127, 0.5367], ["O", 0.6449, 0.5331, 0.3759], ["Er", 0.6147, 0.4689, 0.1997], ["Al", 0.1339, 0.5705, 0.9866], ["Er", 0.484, 0.6563, 0.3846], ["Al", 0.8392, 0.2996, 0.0965], ["Al", 0.3848, 0.7237, 0.0534], ["Al", 0.4095, 0.3678, 0.3495], ["N", 0.912, 0.7779, 0.4214], ["O", 0.2468, 0.7808, 0.1146], ["N", 0.4683, 0.351, 0.2048], ["Er", 0.5914, 0.9184, 0.5073], ["Al", 0.4155, 0.5483, 0.7964], ["O", 0.0387, 0.3467, 0.3929], ["N", 0.6629, 0.063, 0.3953], ["Er", 0.1186, 0.1723, 0.451], ["N", 0.6086, 0.8163, 0.3272], ["N", 0.3047, 0.5133, 0.6802], ["O", 0.7199, 0.3034, 0.1909], ["O", 0.7843, 0.3182, 0.5112], ["Al", 0.0987, 0.806, 0.0745], ["Er", 0.2328, 0.4336, 0.5198], ["O", 0.02, 0.8709, 0.1954], ["O", 0.2592, 0.8181, 0.726], ["O", 0.9621, 0.7212, 0.7147], ["Er", 0.5903, 0.1815, 0.2508], ["O", 0.5779, 0.0915, 0.6373], ["O", 0.9495, 0.088, 0.5248], ["Er", 0.7526, 0.6783, 0.4261], ["Er", 0.4492, 0.0387, 0.0187], ["O", 0.7297, 0.7362, 0.7597], ["O", 0.3495, 0.513, 0.3884], ["O", 0.0691, 0.9276, 0.9791], ["O", 0.7849, 0.9228, 0.9192], ["N", 0.2195, 0.5234, 0.1123]]}, "run_times": ["r²SCAN and HSE06 on the channel in our DFT code, 2 runs (3 to 12 atoms): 24 to 45 s each on 16 vCPUs (AMD EPYC, Intel Xeon).", "melt, quench and vibrations of the glass with PET-MAD, 6 runs (106 atoms): 1,478 to 2,058 s each on 4 vCPUs (AMD EPYC).", "r²SCAN relaxation of the glass in our DFT code, 6 runs (106 atoms): 102 to 420 s each on 16 vCPUs (AMD EPYC).", "levels of the glass in our DFT code, once with HSE06 and twice with dielectric-dependent PBE0, 6 runs (106 atoms): 199 to 638 s each on 16 vCPUs (AMD EPYC, Intel Xeon).", "melt and quench of the film with PET-MAD, 16 runs (143 atoms): 1,095 to 1,635 s each on 4 vCPUs (AMD EPYC, Intel Xeon).", "relaxation of the sheet on the film with PET-MAD and D3, 16 runs (179 atoms): 256 to 771 s each on 4 vCPUs (AMD EPYC, Intel Xeon).", "r²SCAN+rVV10 relaxation of the stack in our DFT code, 16 runs (179 atoms): 114 to 290 s each on 16 vCPUs (AMD EPYC, Intel Xeon)."]}